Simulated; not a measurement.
{"formula": "Mg3Te2Se", "space_group": "Cc", "property": "second-order optical susceptibility", "method": {"name": "r²SCAN perturbation theory to third order, for the electrons at low frequency with the ions held, on the structure from r²SCAN+rVV10", "program": "The DFT code, with our own scripts for the figures over directions", "known_error": "In our tests on 17 crystals with gaps over 1.5 eV in r²SCAN, a main entry was typically 15% from the one measured with infrared light and at worst 3 times it, in NaNO₂, and small entries were far rougher."}, "notes": ["The response has local fields but no excitons, and keeps r²SCAN's own gap, which is about 3.0 eV on its k-mesh, though a mesh can miss the band edges.", "d is half of χ⁽²⁾, in Voigt's notation with x along a, y along b and z normal to both. Symmetry, and Kleinman's at low frequency, gives the entries that aren't listed, and all change sign in the inverted crystal.", "A powder's d is Kurtz and Perry's root mean square over orientations, which ignores phase matching. The largest d is a size, without its sign.", "The values leave out spin–orbit coupling.", "The remaining notes are on the crystal's structure and ground state.", "The gap in r²SCAN+rVV10 is typically 20 to 30% too narrow, by our tests.", "With spin–orbit coupling a gap in r²SCAN+rVV10 is usually too narrow, so it needn't be nearer the real one than the gap without."], "structure": {"cell": {"a": 7.672, "b": 13.301, "c": 7.658, "beta": 109.33}, "sites": [["Mg", "4a", 0, 0.0735, 0], ["Mg", "4a", 0.0055, 0.239, 0.5225], ["Mg", "4a", 0.0302, 0.416, 0.023], ["Te", "4a", 0.3851, 0.0843, 0.1393], ["Te", "4a", 0.3874, 0.254, 0.6392], ["Se", "4a", 0.3868, 0.4202, 0.1406]], "relaxed_in": "r²SCAN+rVV10", "starting_structure": "a calculated one from the Alexandria database"}, "values": {"powder_d_pm_per_V": 6.3, "largest_d_with_pump_and_harmonic_polarised_alike_pm_per_V": 8.8, "light_polarised_for_that_d": "along z", "d_pm_per_V": {"d33": -8.8, "d12": -6.05, "d11": 6.05, "d32": 4.32, "d31": 4.25, "d13": -0.04}, "refractive_indices_for_light_polarised": {"at θ = 59° from z and φ = 0° from x": 2.186, "along b": 2.187, "at θ = 31° from z and φ = 180° from x": 2.189}, "miller_ratio_pm_per_V": 0.116}, "ground_state": {"method": "r²SCAN+rVV10", "program": "dft", "energy_above_hull_meV_per_atom": 18, "magnetic_order": "none"}, "notes_on_the_results": {"notes": ["Miller's ratio is the powder's d over the cube of the mean linear susceptibility. The run bounds its own numerical error at 0.01 pm/V in an entry of d."]}, "run_times": {"this_property": ["r²SCAN DFPT Raman tensors and χ⁽²⁾ with their ground state (12 atoms, 3×3×3 k-mesh, 5×5×5 k-mesh for the density and further k-points of its own for the field's response): 6.6 min on 16 vCPUs (Intel Xeon)."]}}